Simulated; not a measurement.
{"formula": "V4Au2CN", "space_group": "P-3m1", "property": "plasma frequency and Fermi velocity", "method": {"name": "r²SCAN", "program": "The DFT code and BoltzTraP2 26.3.1", "known_error": "In our tests on 28 metals, its plasma frequencies missed the measured ones by 13% in the median and were mostly too high, most of all in the magnets Fe and FeSn, at 1.7 and 2.6 times the measured."}, "notes": ["BoltzTraP2 interpolated the bands from 236 irreducible k-points. The sums over the Fermi surface are at 300 K, without spin–orbit coupling. The plasma frequency is Drude's, unscreened. All electrons are taken to have one mean free path λ, which isn't calculated. Correlations that make electrons heavier are left out.", "These are the figures of the magnetic order that is given, and can change much with that order."], "caution": "The crystal's structure or ground state is in some doubt; see the notes after the results.", "structure": {"cell": {"a": 2.939, "c": 13.193}, "sites": [["V", "2d", "1/3", "2/3", 0.0807], ["V", "2d", "1/3", "2/3", 0.4214], ["Au", "2d", "1/3", "2/3", 0.7491], ["C", "1a", 0, 0, 0], ["N", "1b", 0, 0, 0.5]], "relaxed_in": "r²SCAN", "starting_structure": "a calculated one from the Open Quantum Materials Database"}, "values": {"plasma_frequency_eV": 3.57, "rms_fermi_velocity_1e5_m_per_s": 3.17, "resistivity_times_mean_free_path_1e-16_ohm_m2": 13.3, "lowest_plasma_frequency_eV": 3.14, "highest_plasma_frequency_eV": 3.76, "resistivity_times_mean_free_path_along_best_axis_1e-16_ohm_m2": 11.2, "resistivity_times_mean_free_path_along_worst_axis_1e-16_ohm_m2": 21.1}, "ground_state": {"method": "r²SCAN", "program": "dft", "energy_above_hull_meV_per_atom": 49, "magnetic_order": "antiferromagnetic"}, "notes_on_the_results": {"notes": ["The plasma frequency is 3.76 eV in the ab plane and 3.14 along c, with a root mean square of 3.57. On their own k-mesh, these sums have 0.60 states per eV and atom at the Fermi level.", "The resistivity times λ is 11.2 × 10⁻¹⁶ Ω m² in the ab plane and 21.1 along c, with a harmonic mean of 13.3.", "The remaining notes are on the crystal's structure and ground state.", "DFT often gives a metal weak moments that the real one lacks, so this one's may not be real."]}, "run_times": {"this_property": ["r²SCAN single point with band energies, 3 runs (8 atoms, 972 k-points, spin-polarised): from 20 s (bands at 101 k-points) to 32 s (bands at 320 k-points) on 16 vCPUs (AMD EPYC), summing to 76 s.", "BoltzTraP2, band interpolation and Boltzmann transport, 2 runs (8 atoms, 14 bands): 5 s (101 irreducible k-points) and 6 s (236 irreducible k-points) on 4 vCPUs (AMD EPYC).", "Together these used 21 vCPU-minutes."]}}